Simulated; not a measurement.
{"formula": "BiSbS3", "space_group": "Pnma", "property": "refractive index and optical absorption", "method": {"name": "r²SCAN with spin–orbit coupling, by independent particles, with the shift that would give HSE06's gap without the coupling, and without excitons, local fields or phonons", "program": "dft", "known_error": "In our tests it missed 15 measured gaps of compounds of Tl, Pb or Bi by 0.4 eV on average, mostly too low, and eight refractive indices were 4% too high."}, "notes": ["Each transition is smeared by 0.1 eV, which limits how well an onset is placed.", "Local fields would lower the index and the absorption most for light polarised perpendicular to its layers. In our tests on four layered semiconductors, that index less the one within the layers was 0.2 to 0.6 too high, so a large birefringence may be half the real one, and a small one many times too small or of the wrong sign.", "The remaining notes are on the crystal's structure and ground state.", "Without spin–orbit coupling, the gap in r²SCAN+rVV10 of a compound of Pb, Bi or Po can be far wider than the real one, as it is in PbTe and Bi₂Te₃.", "With spin–orbit coupling a gap in r²SCAN+rVV10 is usually too narrow, so it needn't be nearer the real one than the gap without."], "caution": "Some of these results are doubtful; see the notes after them.", "values": {"refractive_index_at_long_wavelengths": 3.53, "electronic_permittivity": 12.5, "refractive_index_at_589_nm": 4.42, "refractive_index_at_589_nm_by_polarisation": {"along a": 3.79, "along b": 4.84, "along c": 4.58}, "birefringence_at_long_wavelengths": 0.419, "birefringence_at_589_nm": 1.052, "abbe_number": null, "onset_of_direct_absorption_at_1_per_μm_eV": 1.55, "onset_above_band_gap_eV": 0.14, "onset_of_direct_absorption_at_10_per_μm_eV": 1.97, "direct_absorption_at_589_nm_per_μm": 14, "efficiency_of_an_ideal_solar_cell_0.5_μm_thick_by_direct_absorption_percent": 28.3}, "structure": {"cell": {"a": 11.317, "b": 3.932, "c": 11.14}, "sites": [["Bi", "4c", 0.0083, 0.25, 0.1695], ["Sb", "4c", 0.3481, 0.25, 0.9595], ["S", "4c", 0.0501, 0.25, 0.624], ["S", "4c", 0.2069, 0.25, 0.3097], ["S", "4c", 0.3775, 0.25, 0.56]], "relaxed_in": "r²SCAN+rVV10", "starting_structure": "a calculated one from the Materials Project"}, "ground_state": {"method": "r²SCAN+rVV10", "program": "dft", "energy_above_hull_meV_per_atom": 2, "magnetic_order": "none"}, "notes_on_the_results": {"notes": ["Every transition is moved up by 0.31 eV, which without the coupling would make the least direct gap 1.79 eV, as in HSE06. The coupling narrows r²SCAN's least direct gap by 0.34 eV, to 1.13 eV, which the shift makes 1.45 eV. It narrows r²SCAN's band gap by 0.31 eV, and the same change turns the 1.71 eV in HSE06 into 1.40 eV.", "Some polarisation reaches 1 per μm at 1.50 eV, and at 1.67 eV all of them do, a spread of 0.17 eV. By axis, it is first reached at 1.67 eV along a, 1.66 eV along b and 1.50 eV along c.", "Up to 8 eV, the mean ε₂, smoothed, has a peak of 19 at 3.7 eV.", "Light of 589 nm lies above the direct gap, so the index there is the real part of a complex one, which we haven't tested and which can change fast with the wavelength. The mean index rises by 0.1017 from 656 to 486 nm, for an Abbe number of 33.7, which doesn't count, since the crystal absorbs at or near those wavelengths.", "Sunlight (AM1.5G) offers 32.7 mA/cm² above the band gap of 1.40 eV, of which a film 500 nm thick on a mirror, with no reflection at its front, absorbs 27.8. With only the radiative loss of a perfect absorber with that gap, a film's efficiency would be 28.3%.", "Without the coupling, by the same functional and shift, absorption would reach 1 per μm at 1.95 eV, which is 0.24 eV above its band gap of 1.71 eV; the spread between polarisations would be 0.38 eV; at 589 nm the absorption would be 1.9 per μm and the index 4.21; a film's efficiency would be 20.9%."]}, "run_times": {"this_property": ["r²SCAN single point, 2 runs (20 atoms): 10 s (20 k-points) and 18 s (90 k-points) on 4 vCPUs (AMD EPYC).", "r²SCAN single point with band energies, 2 runs (20 atoms, 20 k-points): 11 s (bands at 22 k-points) and 12 s (bands at 59 k-points) on 16 vCPUs (AMD EPYC).", "r²SCAN single point with band energies (20 atoms, 20 k-points, bands at 14 k-points): 19 s on 4 vCPUs (AMD EPYC).", "HSE06 single point with band energies (20 atoms, 32 k-points, bands at 3 k-points): 53 s on 32 vCPUs (Intel Xeon).", "r²SCAN+SOC single point with band energies (20 atoms, 20 k-points, with a search for the band edges over many further k-points): 23 s on 16 vCPUs (AMD EPYC).", "r²SCAN+SOC single point with independent-particle optics (20 atoms, 32 k-points, 864-point k-mesh for the optics, 182 empty bands): 40 min on 32 vCPUs (AMD EPYC).", "r²SCAN single point with independent-particle optics (20 atoms, 32 k-points, 864-point k-mesh for the optics, 91 empty bands): 4.4 min on 16 vCPUs (Intel Xeon).", "r²SCAN single point with independent-particle optics (20 atoms, 32 k-points, 91 empty bands): 13 min on 4 vCPUs (AMD EPYC).", "Together these used 24 vCPU-hours."]}}